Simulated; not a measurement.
{"formula": "NbNi6Cu5", "space_group": "P2/m", "property": "relaxed structure and formation energy", "method": {"name": "r²SCAN", "program": "dft", "known_error": "On alloys and other crystals with few anions or none in our tests, it missed measured formation enthalpies by 0.05 eV per atom and volumes by 1.5% on average. Its competing phases and elements may have used any of our builds. Put on one zero, their energies agreed within 0.13 meV per atom in nine of ten, but about one magnetic run in fifty ended in another state."}, "notes": ["A learned potential took the relaxation's first steps, and DFT finished it. No distortion of lower symmetry was looked for, except any that an order of spins or orbitals brings, so the crystal may be unstable against one.", "The hull is built from a list of measured and predicted phases of these elements, in the same method. Most of those were relaxed by a learned potential and then loosely by DFT, which in a few left the potential's cell as it was.", "In our tests the cohesive energies of 22 transition metals missed by 0.4 eV per atom on average, and a compound carries its elements' errors in proportion.", "The states at the Fermi level are averaged over about 0.1 eV.", "A label such as Ni1 counts that element's sites, in the structure's order.", "The formation energy is relative to bcc Nb, ferromagnetic fcc Ni and fcc Cu.", "Our list of phases has no other structure of this formula, so none was compared."], "values": {"formation_energy_eV_per_atom": -0.013, "energy_above_hull_meV_per_atom": 81, "cohesive_energy_eV_per_atom": 4.5, "band_gap_eV": 0.0, "states_at_fermi_level_per_eV_per_atom": 0.47, "unenhanced_sommerfeld_coefficient_mJ_per_K2_per_mol_of_atoms": 1.11, "density_g_per_cm3": 9.25, "volume_Å3_per_atom": 11.41, "magnetic_order": "none", "dimensions_of_bonding": 3, "is_polar": false, "nearest_neighbours_Å": {"Ni–Cu": 2.45, "Cu–Cu": 2.46, "Nb–Ni": 2.5}, "neighbours": {"Nb": "8 Ni (4 at 2.50 and 4 at 2.53 Å) and 4 Cu (2 at 2.60 and 2 at 2.65 Å) [cuboctahedron]", "Ni1": "6 Cu (2 at 2.45, 2 at 2.49 and 2 at 2.51 Å), 2 Nb at 2.53 Å and 4 Ni (1 at 2.53, 2 at 2.63 and 1 at 2.68 Å) [cuboctahedron]", "Ni2": "7 Cu at 2.48 to 2.53 Å, 4 Ni (1 at 2.50, 1 at 2.57 and 2 at 2.63 Å) and 1 Nb at 2.50 Å [cuboctahedron]", "Cu1": "8 Ni (4 at 2.48 and 4 at 2.49 Å), 2 Nb at 2.60 Å and 2 Cu at 2.61 Å [cuboctahedron]", "Cu2": "3 Cu (1 at 2.46 and 2 at 2.60 Å), 8 Ni (4 at 2.50, 2 at 2.51 and 2 at 2.53 Å) and 1 Nb at 2.65 Å [cuboctahedron]", "Cu3": "8 Ni at 2.45 to 2.51 Å and 4 Cu (1 at 2.55, 2 at 2.60 and 1 at 2.61 Å) [cuboctahedron]"}, "lowest_mixture_of_other_formulas": [{"formula": "Cu", "share_of_atoms": 0.417}, {"formula": "NbNi3", "space_group": "Pmmn", "share_of_atoms": 0.333, "formation_energy_eV_per_atom": -0.281, "structure_is_from": "the Materials Project"}, {"formula": "Ni", "share_of_atoms": 0.25}], "energy_above_that_mixture_meV_per_atom": 81}, "structure": {"cell": {"a": 4.282, "b": 5.205, "c": 6.159, "beta": 94.26}, "sites": [["Nb", "1a", 0, 0, 0], ["Ni", "2j", 0.5, 0.2574, 0], ["Ni", "4o", 0.1538, 0.2531, 0.3356], ["Cu", "1b", 0, 0.5, 0], ["Cu", "2m", 0.3503, 0, 0.6634], ["Cu", "2n", 0.3443, 0.5, 0.6684]], "relaxed_in": "r²SCAN", "before_relaxation": {"source": "a calculated one from the Alexandria database", "space_group": "P2/m", "cell": {"a": 4.345, "b": 5.256, "c": 6.247, "beta": 94}, "sites": [["Nb", "1a", 0, 0, 0], ["Ni", "2j", 0.5, 0.2567, 0], ["Ni", "4o", 0.1547, 0.2525, 0.3357], ["Cu", "1b", 0, 0.5, 0], ["Cu", "2m", 0.3495, 0, 0.6638], ["Cu", "2n", 0.3436, 0.5, 0.6684]]}}, "notes_on_the_results": {"notes": ["No lower state came from starting with parallel or opposed spins."]}, "run_times": {"relaxation_and_ground_state": ["The learned potential PET-OMat, first guess at the structure, which DFT may not use (12 atoms): 8 s on 4 vCPUs (AMD EPYC).", "r²SCAN single point, 3 runs (12 atoms): from 26 s (240 k-points, light settings) to 35 s (72 k-points, spin-polarised) on 4 vCPUs (Intel Xeon), summing to 88 s.", "r²SCAN single point, 9 runs: from 13 s (12 atoms, 240 k-points, spin-polarised, light settings) to 85 s (24 atoms, 120 k-points, spin-polarised, light settings) on 16 vCPUs (Intel Xeon), summing to 4.2 min.", "r²SCAN relaxation (12 atoms, 280 k-points, 7 steps): 20 s on 16 vCPUs (AMD EPYC).", "r²SCAN single point with band energies (12 atoms, 324 k-points, bands at 460 k-points): 65 s on 16 vCPUs (Intel Xeon).", "Together these used 96 vCPU-minutes."]}}